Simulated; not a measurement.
{"formula": "SrWN3", "space_group": "P1", "property": "Bader charges", "method": {"name": "r²SCAN, with Bader's analysis of the density", "program": "our DFT code", "known_error": "In our tests on over 100 crystals, our DFT code's and VASP's mean charges of an element differed by 0.01 e in the median, and by about 0.3 e at most, in perchlorates, where our DFT code's match a calculation with all the electrons."}, "notes": ["Sites are numbered by element in the order of the structure's list, and are given only where an element's atoms differ by 0.05 e or more.", "A Bader charge is not an oxidation state: in a salt it's usually smaller, and in an alloy it also counts how the atoms share the space.", "Our own script averages the atoms' charges, and gives any maximum of the density on a bond between two like atoms of a non-metal or metalloid to those atoms.", "The values leave out spin–orbit coupling.", "The remaining notes are on the crystal's structure and ground state.", "The gap in r²SCAN is typically 20 to 30% too narrow, by our tests."], "values": {"mean_charges_e": {"Sr": 1.56, "W": 2.47, "N": -1.34}, "charges_of_unlike_sites_e": {"W1": 2.41, "W2": 2.52, "N1": -1.46, "N2": -1.49, "N3": -1.52, "N4": -1.48, "N5": -1.01, "N6": -1.09}, "mean_basin_volumes_Å3": {"Sr": 16.8, "W": 11.5, "N": 14.5}}, "structure": {"cell": {"a": 3.666, "b": 6.343, "c": 6.63, "alpha": 110.07, "beta": 96.37, "gamma": 91.06}, "sites": [["Sr", "1a", 0, 0, 0], ["Sr", "1a", 0.063, 0.531, 0.4702], ["W", "1a", 0.4754, 0.5088, 0.9824], ["W", "1a", 0.5509, 0.0313, 0.477], ["N", "1a", 0.068, 0.101, 0.4238], ["N", "1a", 0.5142, 0.3341, 0.1436], ["N", "1a", 0.5217, 0.8064, 0.1672], ["N", "1a", 0.5648, 0.8615, 0.6422], ["N", "1a", 0.6461, 0.3712, 0.6832], ["N", "1a", 0.9494, 0.4867, 0.8472]], "relaxed_in": "r²SCAN", "starting_structure": "a calculated one from the Materials Project"}, "ground_state": {"method": "r²SCAN", "program": "our DFT code", "energy_above_hull_meV_per_atom": 51, "magnetic_order": "none"}, "notes_on_the_results": {"notes": ["The remaining notes are on the crystal's structure and ground state.", "An estimate puts this formula's other structure higher. It rests on a stored DFT result in VASP's r²SCAN+rVV10, shifted by a fit to the scale of our DFT code's r²SCAN. Only the shift depends on a structure that a learned potential relaxed."]}, "run_times": {"this_property": ["Our DFT code, r²SCAN single point with Bader charges (10 atoms, 250 k-points): 11 s on 16 vCPUs (AMD EPYC)."]}}